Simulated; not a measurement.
{"formula": "NbRuRhSn", "space_group": "I-4m2", "property": "Mössbauer parameters", "of": {"nucleus": "119Sn"}, "method": {"name": "r²SCAN", "program": "dft", "known_error": "In our tests its isomer shifts missed 27 measured ones by 0.12 mm/s on average, and its splittings were typically a quarter off, and too large for tin(II)."}, "notes": ["The parameters are for atoms at rest. Velocities are for the γ ray of 23.87 keV. The splitting has the sign of eQVzz, for the excited level's tabulated quadrupole moment Q of −132 mb (Stone, IAEA, INDC(NDS)-0833, 2021).", "The isomer shift is against CaSnO₃ or SnO₂, from the density at the nucleus by a straight line that is fitted to the measured shifts of 27 sites. How well it ranks similar crystals hasn't been tested.", "Spin–orbit coupling is left out, which can move the gradients at and beside Sn. In our tests it moved some heavy elements' by next to nothing, and Bi's in Bi₂Se₃ by over half."], "structure": {"cell": {"a": 4.17, "c": 7.396}, "sites": [["Nb", "2a", 0, 0, 0], ["Ru", "2c", 0, 0.5, 0.25], ["Rh", "2d", 0, 0.5, 0.75], ["Sn", "2b", 0, 0, 0.5]], "relaxed_in": "r²SCAN", "starting_structure": "a calculated one from the Alexandria database"}, "values": {"sites": {"Sn": {"isomer_shift_mm_per_s": 1.31, "quadrupole_splitting_mm_per_s": -0.42, "Vzz_1e21_V_per_m2": 5.06, "asymmetry": 0, "Vzz_axis": "along c"}}}, "ground_state": {"method": "r²SCAN", "program": "dft", "energy_above_hull_meV_per_atom": 41, "magnetic_order": "none"}, "notes_on_the_results": {"notes": ["By Löwdin's projections, Sn's valence shell holds 1.23 s and 2.89 p electrons, of which the p orbital along the axis of Vzz holds 0.94 electrons, and the two across it 0.97 each on average. These counts move charge from anions to cations, so they compare only between sites with like neighbours, and to about 0.03 electron. In our tests an imbalance of under 0.2 electron followed the gradient poorly. In a few test crystals an s electron was worth about +3.6 mm/s of shift, and a p electron −0.4."]}, "run_times": {"this_property": ["r²SCAN single point with electric field gradients (4 atoms, 16,000 k-points): 25 s on 16 vCPUs (AMD EPYC).", "r²SCAN single point with electric field gradients (4 atoms, 6,400 k-points): 35 s on 4 vCPUs (AMD EPYC).", "r²SCAN single point (4 atoms, 3,456 k-points): 33 s on 4 vCPUs (AMD EPYC).", "Together these used 11 vCPU-minutes."]}}